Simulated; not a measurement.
{"film": "amorphous In–Si oxide (In:Si = 14:1)", "defect": "one added H", "series": "Added H atoms in amorphous In–Si oxide (In:Si = 14:1), from site to site", "method": "Plane-wave PAW DFT in our DFT code, at the one k-point (¼, ¼, ¼) and at the film's own fixed lattice. r²SCAN found the structures, with the middle of a smooth cutoff at 330 eV in the searches and then at 540 eV. HSE06, DD-PBE0 and HISS are single points at those structures, at 510 eV. DD-PBE0 has 1/ε∞ = 0.252 of exact exchange, by the film's calculated ε∞, and HISS is a double range-separated hybrid. An even number of electrons was relaxed without spin, and then tested for a lower magnetic state in r²SCAN, but in the hybrids only at saddles with a narrow gap. \"HSE06, relaxed\" is no single point, but has each structure converged again in HSE06. At each charge DFT relaxed starting structures about the site, and for a full shell that stayed there a learned potential proposed more. The lowest form at the site was taken, which needn't be the lowest in the cell. Where hops were searched, it then settled, step by step, into any lower minimum that it reaches with its electrons kept, either over less than 0.2 eV or, if that minimum is no hop away, by a way no higher than its lowest hop. Values are for the settled form unless they say otherwise. H was searched throughout one sphere, of radius 3.5 Å about an O, so its forms lie at different places. At +1 it's a hydroxyl. At −1 it was searched as H⁻ on metal, and separately as a hydroxyl beside two electrons that metals trap within 4.2 Å of the H, and a level takes the lower of those in each method unless it says otherwise. That second search mostly began by drawing two metals together as the O between them made way, or by making room for a lone pair on any Sn, Sb or Ge. It had no learned potential, hops or settling, so how fast its form arises is unknown, and charge 0 wasn't started from it. A hop moves an O or H by over 1.5 Å to another site, or changes what an H is bonded to. It keeps any trapped electrons at every minimum and saddle on its way, and in r²SCAN has a barrier back of at least 0.15 eV. Its barrier is r²SCAN's highest saddle over the start, with no zero-point energy or correction for images. Where it has several, those within 0.1 eV of that one were tested too, and some lower ones, as where its prefactor is large. Its rate adds the waiting time over any of them that lengthens the wait by a quarter or more in some method. An untested one may still be the slowest. A rate is along that one way, and counts no time in any minimum but the start. A hop's end may fall further. A single hop may be undone, so these aren't the activation energies of diffusion. Climbing-image nudged elastic bands (NEBs) ran towards the likeliest neighbouring minima. A saddle was sought at each hump, and any that converged was relaxed down both sides, until saddles, or NEBs with no hump, joined the two ends, or a few rounds had run. The lowest hops found are given, with each sort of end in turn. Rates are from harmonic transition-state theory with quantum modes and no thermal expansion, times Skodje and Truhlar's tunnelling factor for a parabolic barrier. A prefactor is one saddle's rate divided by exp(−barrier/kT), so it includes the zero-point energy, which the barrier leaves out. Every method's rate has r²SCAN's prefactor, in which any other mode within 15 cm⁻¹ of zero counts as 15. The modes are the whole cell's, at the lower cutoff. Structures and charges are r²SCAN's. A metal counts as bonded to O and to H within 2.65 and 2.45 Å for In and 2.15 and 1.95 Å for Si. A bond to O is broken or made if it passes that by 0.15 Å on both sides. Coordinates are in Å from the O, the vacant site, the H or the middle of two H.", "film's_making": "The film is modelled by 6 cubic and periodic cells of 152 atoms, with no surface and no hydrogen of their own. They're fully oxidised (In at +3, Si at +4), so no cation dopes them, and they have no carriers. A learned potential cooled each from a melt, at 30 K/ps from 1,900 to 700 K, at no pressure. Its cations began mixed at random, and cells so small can't show whether they would separate. 1 more of this film's cells was dropped for beginning to crystallise. r²SCAN relaxed the cells to zero pressure, though a cube keeps a shear stress, mostly of 1 to 2 GPa, and aged them: it put a vacancy (neutral, and +2) or a proton at each O, or a hydride beside each metal atom, relaxed, undid that and relaxed again, and kept forms that were over 0.04 eV lower with no O–O or metal–metal bond. A wider search can still find lower ones. A sputtered or ALD film isn't made so, and its structure may differ.", "known_errors": "A random sample of defects was repeated, across some tens of amorphous oxides of In or Sn with various other cations. At the same structures, 55 r²SCAN barriers differed in VASP by 0.04 eV (root mean square; 5% of their mean). Against the RPA at the same structures, 227 barriers differed by 14% of their mean in r²SCAN, 8% in HSE06, 7% in DD-PBE0 and 18% in HISS (root mean squares). On average r²SCAN's were 7% lower, and HISS's 7% higher. The following tests are of the same methods in amorphous In–Ga–Zn oxides, and not in this film. At 34 sites r²SCAN's search was repeated with twice the effort and another seed. Of their 50 lowest barriers, 37 stayed within 0.05 eV. The rest moved by a median of 24%, and three several-fold, mostly as the defect began in another form. At the full cutoff and with opposite finite differences, 12 hops' r²SCAN prefactors moved by 0.08 of a decade (root mean square; 20%), but the harmonic approximation itself wasn't tested. Converged again in cells eight times as large, in r²SCAN at the lower cutoff, 61 barriers moved by 0.10 eV (root mean square; 12% of their mean), and most where the defect rearranges the film widely. Nine more had saddles whose filled level lay over r²SCAN's conduction edge or within 0.3 eV of it, and at least four of those ionised. Even with their electrons kept at the defect, the nine fell by 25% on average (17% in HSE06 at those structures), and two by over 75%. ", "lab_check": "Nothing that this method gives for defects in this film has been checked against measurements. Against six measured amorphous oxides with Sn or Mg, HSE06's gaps were on average 31% too narrow, and HISS's and DD-PBE0's 12 and 15% off (root mean squares). What follows is of the same method in oxides of In, Ga and Zn alone. We found no measurement of single hops in a film, or of H⁻'s, so only H⁺'s long-range diffusion was tested. For H⁺ in crystalline In₂O₃, HSE06's diffusivity at 450 °C was 6 times the measured one, within our bar of 30 times, but its activation energy was 44% (0.21 eV) too high, which misses our bar of 25%. In amorphous InGaZnO₄, HSE06's diffusivity (a geometric mean of eight cells) was off from four measured ones by a factor of 12 (from the logarithms' root mean square), within the bar of 30, being about 12 times too low at 100 °C and 19 times too high at 400. Its activation energy was 54% (0.44 eV) over the slope through those four, which misses the bar of 25%, and the other methods' were 46 to 68% over. The search was widened after the first comparison, in which HSE06 had a factor of 14 and 61%. The four are from one study, by way of a later paper's figure, of films rich in H whose ratio we took to be 1:1:1, and don't lie on one line: deuterium's slope up to 200 °C is 0.89 eV, and H's from 300 °C is 1.29. In crystalline ZnO, where we set no bar as measured slopes disagree, HSE06's diffusivity at 300 °C was about 85 times two measured ones, which traps may lower. Models of films' anneals and transistors' drift that were built on like calculations have missed their tests against measurements.", "cell": {"atoms": "In56 Si4 O92", "side_Å": 12.58, "film's_density_g/cm³": 6.66}, "site": "cell 6, site 94, an O that was chosen at random, apart from its cell's others", "charges": [{"charge": "+1", "start": {"hydrogen_is": "a hydroxyl", "hydrogen": [{"nearest_O_Å": 0.996, "next_O_Å": 1.7, "between_those_O_Å": 2.57, "nearest_O's_metals": "In at 2.17 Å (5 O), In at 2.20 Å (5 O), In at 2.49 Å (6 O)", "Bader_charge_e": 0.62}]}, "search": "28 relaxations at neighbouring places, 54 NEBs and 69 saddles", "hops": [{"hop": "the proton moves to another O", "saddles_on_the_way": 2, "H_moves_Å": [1.27], "film's_change": {"furthest_move": "O by 0.93 Å", "move_over_0.5_Å": "2 O", "bonds_broken": "1 In–O"}, "saddle": {"its_unstable_mode_moves_most": "H", "hydrogen": [{"nearest_O_Å": 1.225, "next_O_Å": 1.24, "between_those_O_Å": 2.45, "nearest_O's_metals": "In at 2.03 Å (5 O), In at 2.08 Å (5 O)", "Bader_charge_e": 0.62}], "atoms_within_3.5_Å_of_the_moving_H_xyz": "H 0.00 0.00 0.00; O -0.74 -0.93 -0.29; O 0.79 0.96 0.02; In 0.53 1.35 -2.03; O 1.85 -1.64 0.79; In 0.45 -2.64 -0.40; In -2.73 -0.74 0.08; In 0.54 2.54 1.50; In 3.03 -0.05 0.01; O 2.47 -0.09 -1.97; O -2.70 0.79 -1.46; O 1.46 1.21 2.89", "imaginary_wavenumber_cm⁻¹": 982}, "end": {"hydrogen_is": "a hydroxyl", "hydrogen": [{"nearest_O_Å": 0.992, "next_O_Å": 1.89, "between_those_O_Å": 2.84, "nearest_O's_metals": "In at 2.06 Å (5 O), In at 2.12 Å (5 O)", "Bader_charge_e": 0.62}]}, "end_over_the_start_eV": {"r²SCAN": 0.34, "HSE06": 0.31, "DD-PBE0": 0.31, "HISS": 0.3, "HSE06, relaxed": 0.29}, "barrier_eV": {"HSE06": 0.55, "DD-PBE0": 0.55, "HISS": 0.64, "HSE06, relaxed": 0.54}, "barrier's_range_across_methods": {"eV": 0.11, "percent_of_their_mean": 20}, "zero-point_change_eV": -0.14, "rates": {"100 °C": {"prefactor_THz": 910.0, "log10_of_the_rate_per_second": {"r²SCAN": 7.9, "HSE06": 7.5, "DD-PBE0": 7.5, "HISS": 6.4, "HSE06, relaxed": 7.7}, "range_in_decades": 1.5, "H's_rate_over_D's": 3.6}, "250 °C": {"prefactor_THz": 290.0, "log10_of_the_rate_per_second": {"r²SCAN": 9.4, "HSE06": 9.2, "DD-PBE0": 9.1, "HISS": 8.3, "HSE06, relaxed": 9.3}, "range_in_decades": 1.1, "H's_rate_over_D's": 2.6}, "400 °C": {"prefactor_THz": 160.0, "log10_of_the_rate_per_second": {"r²SCAN": 10.3, "HSE06": 10.1, "DD-PBE0": 10.1, "HISS": 9.4, "HSE06, relaxed": 10.2}, "range_in_decades": 0.8, "H's_rate_over_D's": 2.2}}}, {"hop": "the proton moves to another O", "saddles_on_the_way": 2, "at_the_highest": "H turns on its O", "H_moves_Å": [2.94], "film's_change": {"furthest_move": "In by 0.94 Å", "move_over_0.5_Å": "1 In and 1 O", "bonds_broken": "3 In–O", "bonds_made": "2 In–O"}, "saddle": {"its_unstable_mode_moves_most": "H", "hydrogen": [{"nearest_O_Å": 0.963, "next_O_Å": 2.51, "between_those_O_Å": 3.01, "nearest_O's_metals": "In at 2.10 Å (6 O), In at 2.16 Å (5 O)", "Bader_charge_e": 0.51}], "atoms_within_3.5_Å_of_the_moving_H_xyz": "H 0.00 0.00 0.00; O -0.96 -0.04 -0.05; In 1.70 -1.62 -0.11; In -1.20 1.32 1.61; In -1.23 -0.07 -2.13; O 0.80 2.00 1.29; O 0.65 1.23 -2.15; O 0.81 -1.52 -1.96; O 2.18 -0.33 1.52; O -0.24 -0.22 2.78; O 0.07 -2.82 0.68; In 0.89 2.82 -0.68; Si 1.34 -0.64 2.91", "imaginary_wavenumber_cm⁻¹": 269}, "end": {"hydrogen_is": "a hydroxyl", "hydrogen": [{"nearest_O_Å": 1.015, "next_O_Å": 1.58, "between_those_O_Å": 2.59, "nearest_O's_metals": "In at 2.19 Å (6 O), In at 2.23 Å (5 O), In at 2.48 Å (6 O)", "Bader_charge_e": 0.61}]}, "end_over_the_start_eV": {"r²SCAN": 0.44, "HSE06": 0.49, "DD-PBE0": 0.49, "HISS": 0.54, "HSE06, relaxed": 0.47}, "barrier_eV": {"HSE06": 0.96, "DD-PBE0": 0.96, "HISS": 0.95, "HSE06, relaxed": 0.96}, "barrier's_range_across_methods": {"eV": 0.02, "percent_of_their_mean": 2}, "zero-point_change_eV": -0.01, "rates": {"100 °C": {"prefactor_THz": 20.0, "log10_of_the_rate_per_second": {"r²SCAN": 0.2, "HSE06": 0.3, "DD-PBE0": 0.3, "HISS": 0.5, "HSE06, relaxed": 0.3}, "range_in_decades": 0.2, "H's_rate_over_D's": 1.1}, "250 °C": {"prefactor_THz": 24.0, "log10_of_the_rate_per_second": {"r²SCAN": 4.1, "HSE06": 4.1, "DD-PBE0": 4.1, "HISS": 4.2, "HSE06, relaxed": 4.1}, "range_in_decades": 0.2, "H's_rate_over_D's": 1.1}, "400 °C": {"prefactor_THz": 26.0, "log10_of_the_rate_per_second": {"r²SCAN": 6.2, "HSE06": 6.2, "DD-PBE0": 6.2, "HISS": 6.3, "HSE06, relaxed": 6.2}, "range_in_decades": 0.1, "H's_rate_over_D's": 1.1}}}, {"hop": "the proton moves to another O", "saddles_on_the_way": 1, "H_moves_Å": [1.61], "film's_change": {"furthest_move": "O by 1.18 Å", "move_over_0.5_Å": "3 O", "bonds_broken": "1 In–O", "bonds_made": "1 In–O"}, "saddle": {"its_unstable_mode_moves_most": "H", "hydrogen": [{"nearest_O_Å": 1.227, "next_O_Å": 1.28, "between_those_O_Å": 2.42, "nearest_O's_metals": "In at 2.11 Å (5 O), In at 2.21 Å (5 O), In at 2.24 Å (5 O)", "Bader_charge_e": 0.59}], "atoms_within_3.5_Å_of_the_moving_H_xyz": "H 0.00 0.00 0.00; O 0.81 -0.60 -0.69; O -0.67 0.09 1.09; In 0.62 -1.52 1.34; O 0.88 2.03 -1.59; O 1.19 2.02 1.53; In -0.03 -2.17 -1.84; O 2.45 -0.35 1.53; In 2.52 0.59 -1.44; O -0.46 -2.99 0.09; In -0.31 1.22 2.89; In 0.17 3.16 0.04; O -1.62 -1.14 -2.55; Si 2.62 1.29 1.56", "imaginary_wavenumber_cm⁻¹": 1293}, "end": {"hydrogen_is": "a hydroxyl", "hydrogen": [{"nearest_O_Å": 0.973, "next_O_Å": 2.38, "between_those_O_Å": 2.71, "nearest_O's_metals": "In at 2.12 Å (5 O), In at 2.22 Å (6 O)", "Bader_charge_e": 0.57}]}, "end_over_the_start_eV": {"r²SCAN": 0.37, "HSE06": 0.44, "DD-PBE0": 0.44, "HISS": 0.53, "HSE06, relaxed": 0.43}, "barrier_eV": {"HSE06": 1.28, "DD-PBE0": 1.29, "HISS": 1.44, "HSE06, relaxed": 1.26}, "barrier's_range_across_methods": {"eV": 0.24, "percent_of_their_mean": 19}, "zero-point_change_eV": -0.13, "rates": {"100 °C": {"prefactor_THz": 3100.0, "log10_of_the_rate_per_second": {"r²SCAN": -0.7, "HSE06": -1.8, "DD-PBE0": -1.9, "HISS": -3.9, "HSE06, relaxed": -1.5}, "range_in_decades": 3.3, "H's_rate_over_D's": 7.1}, "250 °C": {"prefactor_THz": 560.0, "log10_of_the_rate_per_second": {"r²SCAN": 3.2, "HSE06": 2.4, "DD-PBE0": 2.3, "HISS": 0.9, "HSE06, relaxed": 2.6}, "range_in_decades": 2.3, "H's_rate_over_D's": 3.3}, "400 °C": {"prefactor_THz": 270.0, "log10_of_the_rate_per_second": {"r²SCAN": 5.5, "HSE06": 4.9, "DD-PBE0": 4.8, "HISS": 3.7, "HSE06, relaxed": 5.0}, "range_in_decades": 1.8, "H's_rate_over_D's": 2.5}}}], "notes": ["It also shifts to and from a neighbouring place, over less than 0.2 eV and with too low a barrier back to count as a hop."]}, {"charge": "−1", "start": {"hydrogen_is": "H on metal", "hydrogen": [{"nearest_O_Å": 2.489, "its_metals": "In at 1.75 Å (6 O)", "Bader_charge_e": -0.38}]}, "search": "22 relaxations at neighbouring places, 11 NEBs and 17 saddles", "ionising": "It can give electrons to the conduction band, as it becomes a hydroxyl. In r²SCAN the lowest such way found has its top 0.75 eV over the start. That is only an upper bound, and has no rate, since the band lies well over its true edge at this k-point.", "hops": [{"hop": "H moves among the metals", "saddles_on_the_way": 1, "H_moves_Å": [2.29], "film's_change": {"furthest_move": "O by 0.65 Å", "move_over_0.5_Å": "1 O", "bonds_broken": "1 In–O"}, "saddle": {"its_unstable_mode_moves_most": "H", "hydrogen": [{"nearest_O_Å": 2.567, "its_metals": "In at 1.93 Å (5 O)", "Bader_charge_e": -0.45}], "atoms_within_3.5_Å_of_the_moving_H_xyz": "H 0.00 0.00 0.00; In -1.69 -0.94 -0.06; In 1.25 1.01 -1.88; O -1.93 0.57 -1.59; O 2.24 1.47 -0.08; O -0.67 -2.34 -1.17; O 2.19 -1.60 0.71; O -2.55 0.65 1.17; In -1.99 2.35 -0.22; O -0.69 2.63 1.52; O -0.22 2.76 -1.51; In 1.34 2.42 1.60; In 1.10 -2.98 -0.41", "imaginary_wavenumber_cm⁻¹": 297}, "end": {"hydrogen_is": "H on metal", "hydrogen": [{"nearest_O_Å": 2.706, "its_metals": "In at 1.78 Å (5 O)", "Bader_charge_e": -0.4}]}, "end_over_the_start_eV": {"r²SCAN": -0.07, "HSE06": -0.11, "DD-PBE0": -0.1, "HISS": -0.13, "HSE06, relaxed": -0.11}, "barrier_eV": {"HSE06": 0.36, "DD-PBE0": 0.36, "HISS": 0.45, "HSE06, relaxed": 0.35}, "barrier's_range_across_methods": {"eV": 0.16, "percent_of_their_mean": 44}, "zero-point_change_eV": -0.06, "rates": {"100 °C": {"prefactor_THz": 61.0, "log10_of_the_rate_per_second": {"r²SCAN": 9.9, "HSE06": 9.0, "DD-PBE0": 8.9, "HISS": 7.7, "HSE06, relaxed": 9.1}, "range_in_decades": 2.2, "H's_rate_over_D's": 1.6}, "250 °C": {"prefactor_THz": 44.0, "log10_of_the_rate_per_second": {"r²SCAN": 10.8, "HSE06": 10.2, "DD-PBE0": 10.2, "HISS": 9.3, "HSE06, relaxed": 10.3}, "range_in_decades": 1.6, "H's_rate_over_D's": 1.5}, "400 °C": {"prefactor_THz": 37.0, "log10_of_the_rate_per_second": {"r²SCAN": 11.4, "HSE06": 10.9, "DD-PBE0": 10.9, "HISS": 10.2, "HSE06, relaxed": 10.9}, "range_in_decades": 1.2, "H's_rate_over_D's": 1.4}}}, {"hop": "H moves among the metals", "saddles_on_the_way": 1, "H_moves_Å": [3.67], "film's_change": {"furthest_move": "O by 0.47 Å", "bonds_broken": "1 In–O"}, "saddle": {"its_unstable_mode_moves_most": "H", "hydrogen": [{"nearest_O_Å": 2.195, "its_metals": "In at 1.81 Å (5 O), In at 2.38 Å (5 O), In at 2.43 Å (6 O)", "Bader_charge_e": -0.43}], "atoms_within_3.5_Å_of_the_moving_H_xyz": "H 0.00 0.00 0.00; In -0.47 -1.58 0.74; O 1.73 0.94 -0.96; In 1.89 0.90 1.14; In -0.27 2.24 -0.90; O 0.90 -0.67 2.16; O -0.46 0.56 -2.33; O 0.20 2.26 1.10; In 1.33 -0.79 -2.05; O -2.35 -1.04 0.04; O -0.19 -2.16 -1.52; In -1.86 -1.07 -2.24", "imaginary_wavenumber_cm⁻¹": 131}, "end": {"hydrogen_is": "H on metal", "hydrogen": [{"nearest_O_Å": 2.375, "its_metals": "In at 1.99 Å (5 O), In at 2.11 Å (5 O), In at 2.13 Å (6 O), In at 2.39 Å (5 O)", "Bader_charge_e": -0.49}]}, "end_over_the_start_eV": {"r²SCAN": 0.62, "HSE06": 0.57, "DD-PBE0": 0.58, "HISS": 0.63, "HSE06, relaxed": 0.56}, "barrier_eV": {"HSE06": 1.03, "DD-PBE0": 1.03, "HISS": 1.12, "HSE06, relaxed": 1.0}, "barrier's_range_across_methods": {"eV": 0.12, "percent_of_their_mean": 12}, "zero-point_change_eV": -0.01, "rates": {"100 °C": {"prefactor_THz": 43.0, "log10_of_the_rate_per_second": {"HSE06": -0.2, "DD-PBE0": -0.3, "HISS": -1.5, "HSE06, relaxed": 0.2}, "range_in_decades": 1.6, "H's_rate_over_D's": 1.0}, "250 °C": {"prefactor_THz": 45.0, "log10_of_the_rate_per_second": {"HSE06": 3.8, "DD-PBE0": 3.7, "HISS": 2.9, "HSE06, relaxed": 4.1}, "range_in_decades": 1.2, "H's_rate_over_D's": 1.1}, "400 °C": {"prefactor_THz": 46.0, "log10_of_the_rate_per_second": {"HSE06": 6.0, "DD-PBE0": 5.9, "HISS": 5.3, "HSE06, relaxed": 6.2}, "range_in_decades": 0.9, "H's_rate_over_D's": 1.1}}, "notes": ["At the saddle, in r²SCAN, the highest filled level lies over the conduction edge or within 0.3 eV of it, so in a larger cell the band may take its electrons."]}]}], "note_on_the_runs": "A run of rough relaxations has up to four, with the time of all and the steps of the longest.", "run_times": ["rough r²SCAN relaxations of a search, in our DFT code, 14 runs (153 atoms): 145 to 2,736 s each on 4 vCPUs (AMD EPYC, Intel Xeon).", "rough r²SCAN bands, with their saddles and descents, in our DFT code, 65 runs (153 atoms): 300 to 6,446 s each on 4 vCPUs (AMD EPYC, Intel Xeon).", "r²SCAN saddle search and single point, in our DFT code, 6 runs (153 atoms): 252 to 645 s each on 8 vCPUs (AMD EPYC, Intel Xeon).", "single points in HSE06, DD-PBE0, HISS, with the search for lower states, in our DFT code, 10 runs (153 atoms): 38 to 102 s each on one H100.", "HSE06 saddle search and single point, in our DFT code, 5 runs (153 atoms): 28 to 36 s each on one H100.", "r²SCAN relaxation and single point, in our DFT code, 5 runs (153 atoms): 208 to 428 s each on 8 vCPUs (Intel Xeon).", "HSE06 relaxation and single point, in our DFT code, 5 runs (153 atoms): 22 to 31 s each on one H100.", "the whole cell's rough r²SCAN force constants, by finite differences, in our DFT code, 6 runs (153 atoms): 134 to 169 s each on one H100.", "the whole cell's rough r²SCAN force constants, by finite differences, in our DFT code (153 atoms): 4,783 s on 16 vCPUs (Intel Xeon)."]}